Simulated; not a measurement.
{"formula": "Rb2C2O4", "space_group": "Pbam", "property": "elastic stiffness", "method": {"name": "r²SCAN, from the stresses under strains of about 1% with the atoms relaxed, at 0 K", "program": "dft", "known_error": "In our tests of r²SCAN on semiconductors and insulators without moments, the bulk modulus was typically 6% from the measured one (167 crystals), and the shear modulus 4%, mostly too high (57)."}, "notes": ["The constants are the independent ones, in Voigt's notation, with x along a and y in the plane of a and b.", "The first three moduli are a polycrystal's, as Hill's means of Reuss's and Voigt's bounds, and they give the sound speeds and the Debye temperature. The hydrostatic bulk modulus is a single crystal's, in the limit of zero pressure. The minimum conductivity is Cahill's estimate of what vibrations alone would carry in the same solid fully disordered, at high temperature, and isn't the crystal's.", "An elastically stable crystal can still have unstable vibrations.", "The remaining notes are on the crystal's structure and ground state.", "The gap in r²SCAN is typically 20 to 30% too narrow, by our tests."], "caution": "Some of these results are doubtful; see the notes after them.", "structure": {"cell": {"a": 6.307, "b": 11.304, "c": 3.601}, "sites": [["Rb", "4g", 0.0957, 0.1514, 0], ["C", "4h", 0.0682, 0.4411, 0.5], ["O", "4h", 0.0325, 0.6549, 0.5], ["O", "4h", 0.2338, 0.9524, 0.5]], "relaxed_in": "r²SCAN", "starting_structure": "a calculated one from the Materials Project"}, "values": {"bulk_modulus_GPa": 32.3, "shear_modulus_GPa": 11.5, "young_modulus_GPa": 30.9, "poisson_ratio": 0.34, "elastically_stable": true, "elastic_constants_GPa": {"C11": 71.4, "C12": 27.8, "C13": 16.1, "C22": 60.1, "C23": 16.3, "C33": 46.8, "C44": 5.8, "C55": 4.3, "C66": 21.3}, "density_g_per_cm3": 3.35, "hydrostatic_bulk_modulus_GPa": 31.4, "bulk_modulus_bounds_GPa": [31.4, 33.2], "shear_modulus_bounds_GPa": [8.9, 14.2], "universal_anisotropy_index": 3.0, "bulk_over_shear_modulus": 2.8, "young_moduli_along_x_y_z_GPa": [56.8, 46.9, 41.1], "linear_compressibilities_along_x_y_z_per_TPa": [6.87, 9.17, 15.8], "longitudinal_sound_speed_km_per_s": 3.77, "transverse_sound_speed_km_per_s": 1.86, "mean_sound_speed_km_per_s": 2.08, "debye_temperature_K": 246, "minimum_lattice_thermal_conductivity_W_per_m_K": 0.65}, "ground_state": {"method": "r²SCAN", "program": "dft", "energy_above_hull_meV_per_atom": 29, "magnetic_order": "none"}, "notes_on_the_results": {"notes": ["The crystal is so anisotropic that its polycrystal's shear modulus, and what follows from that, is only a rough guide."]}, "run_times": {"this_property": ["r²SCAN relaxation in a fixed cell for the elastic constants, 7 runs (16 atoms, 72 k-points): from 7 s (5 steps) to 19 s (6 steps) on 16 vCPUs (AMD EPYC), summing to 76 s."]}}